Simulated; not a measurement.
{"material": "amorphous Si₆₃Ge₂₆Nb₁₁ oxide", "nominal_atomic_percent": {"Ge": 8.51, "Nb": 3.6, "O": 67.27, "Si": 20.62}, "how_its_cells_were_made": "The learned potential PET-MAD-S 1.6 cooled 6 melts of about 100 atoms (starting temperature 4100 to 4400 K) at 89 to 96 K/ps, with its pressure corrected to DFT's, to 45% of their starting temperature, and then to 300 K in a few ps. VASP, in r²SCAN+rVV10 without spin, then relaxed each glass's atoms and volume at 0 K. Springs kept the hot anions from pairing. So fast a quench leaves more disorder than a real glass has, and the composition may really crystallise or unmix.", "cell": "Number 2 of 6. One cell's values scatter about the glass's.", "atoms_in_the_cell": {"Ge": 9, "Nb": 4, "O": 70, "Si": 21}, "structure": {"method": "A learned potential's quench, last relaxed in r²SCAN+rVV10 by our DFT code.", "cubic_cell_side_angstrom": 11.806, "positions_angstrom": {"Ge": [[0.67, 1.49, 9.37], [3.32, 5.89, 5.85], [3.62, 2.36, 8.38], [9.62, 0.16, 7.22], [0.44, 0.66, 0.51], [8.93, 8.51, 2.85], [5.53, 4.11, 6.54], [8.54, 7.54, 7.46], [3.64, 9.02, 5.6]], "Nb": [[2.41, 3.66, 10.81], [0.93, 10.49, 7.2], [11.29, 5.98, 3.39], [5.31, 2.71, 0.91]], "O": [[2.05, 5.25, 6.85], [6.15, 4.03, 11.53], [10.28, 4.0, 11.04], [4.3, 2.9, 6.89], [5.45, 6.15, 3.27], [7.1, 8.25, 8.14], [9.24, 4.25, 8.63], [6.59, 1.67, 1.32], [7.67, 7.36, 2.58], [3.5, 4.87, 4.43], [7.6, 4.58, 1.77], [11.04, 2.45, 9.08], [6.35, 0.65, 9.98], [8.33, 5.72, 11.27], [5.97, 4.06, 4.86], [4.89, 3.62, 2.52], [10.03, 5.48, 1.41], [4.99, 8.6, 6.6], [9.18, 3.5, 6.07], [1.88, 2.6, 8.6], [8.22, 9.73, 3.89], [1.91, 11.53, 0.38], [1.72, 7.3, 11.74], [3.93, 1.43, 0.4], [4.11, 0.71, 8.58], [4.21, 11.07, 10.79], [10.33, 7.67, 3.42], [11.04, 11.35, 1.19], [6.94, 3.78, 7.48], [9.38, 9.28, 1.35], [0.09, 4.19, 2.95], [9.69, 2.97, 2.15], [0.31, 1.84, 1.8], [4.02, 3.35, 9.8], [0.27, 6.05, 5.07], [1.21, 0.03, 8.58], [2.68, 10.04, 6.63], [8.31, 5.93, 6.86], [8.79, 11.46, 10.36], [2.88, 7.48, 5.32], [11.44, 6.05, 7.54], [2.72, 8.58, 2.03], [0.9, 6.7, 2.34], [4.09, 10.81, 1.63], [10.89, 2.2, 4.3], [11.79, 3.72, 6.29], [8.16, 0.68, 8.03], [0.3, 11.25, 5.82], [0.22, 8.95, 1.27], [4.79, 5.68, 6.81], [9.33, 11.08, 5.79], [5.34, 8.56, 2.18], [9.85, 7.74, 8.6], [3.12, 4.1, 0.5], [8.94, 8.44, 6.03], [11.39, 0.41, 10.61], [1.35, 5.15, 10.28], [10.69, 9.73, 10.92], [3.95, 9.79, 4.07], [8.54, 2.23, 10.14], [5.56, 10.33, 8.6], [6.1, 6.48, 0.72], [0.08, 8.75, 7.18], [9.52, 5.1, 3.77], [0.69, 7.59, 9.36], [11.01, 6.52, 11.11], [10.51, 10.96, 8.44], [10.63, 1.45, 6.78], [1.25, 2.05, 11.05], [6.98, 10.19, 6.31]], "Si": [[9.91, 5.47, 11.59], [4.01, 9.44, 2.48], [10.78, 9.81, 0.77], [0.76, 6.63, 10.64], [8.45, 4.36, 7.23], [8.34, 9.84, 5.49], [6.14, 9.37, 7.44], [9.09, 4.46, 2.36], [4.96, 4.67, 3.73], [6.12, 7.16, 2.2], [11.41, 7.55, 8.15], [0.49, 5.23, 6.46], [7.92, 0.82, 9.65], [1.42, 7.9, 1.41], [10.32, 11.04, 10.09], [7.04, 5.22, 0.35], [5.06, 11.58, 9.5], [3.54, 11.66, 0.36], [11.19, 2.74, 2.79], [9.78, 3.2, 9.72], [10.6, 2.73, 5.8]]}}, "density": {"method": "The volume that VASP's r²SCAN+rVV10 gave after the learned potential's quench.", "known_error": "It was 4% from the measured density (root mean square) in 45 oxide glasses and dense films.", "g_per_cm3": 2.76}, "thermal_conductivity": {"method": "Calculated by the harmonic theory of Allen and Feldman, in r²SCAN+rVV10 without spin, by our plane-wave PAW DFT code. That relaxed the cell's atoms again at its volume, to 0.003 eV/Å, and found its force constants by perturbation theory, at 500 eV and Γ. They were interpolated to 4×4×4 wavevectors, with the long-ranged forces of the Born charges. A mode's diffusivity sums its couplings to the others by the heat flux, and we gave that sum's delta function a Gaussian's standard deviation of 1.3 meV, which is four spacings of the lower half of the modes. The modes have Bose–Einstein statistics, and the structure is frozen at every temperature. Anharmonicity, the long free paths of sound waves, any electrons' heat and a film's interfaces are left out.", "known_error": "It usually reads low, and it failed its check on films. For about 55 bulk oxide glasses at room temperature, it gave a median 0.8 of the measured value, and 0.65 to 1.1 for eight in ten. About a quarter of those were measured as diffusivities, which we multiplied by our own heat capacities. For 19 oxide and nitride films the median was 0.8 too, but that range was 0.5 to 1.6, and it predicted the changes between one laboratory's films no better than assuming none. In–Zn and In–Ga–Zn oxides read 0.45 to 0.75, and no oxide of Hf or Zr could be checked. Other temperatures are nearly unchecked, and the cold values can be much lower still, as Si₃N₄'s was at 100 K.", "at_300_k_w_per_m_k": 0.679, "along_x_y_and_z_at_300_k_w_per_m_k": [0.727, 0.639, 0.671], "by_temperature_w_per_m_k": {"100 K": 0.394, "150 K": 0.513, "200 K": 0.588, "250 K": 0.64, "300 K": 0.679, "400 K": 0.733, "500 K": 0.767, "600 K": 0.789}}, "dielectric_response": {"method": "Perturbation theory in r²SCAN+rVV10 by our DFT code, on a shifted 2×2×2 mesh, with the ions' part from the harmonic modes at Γ. One soft mode can dominate that part in a cell.", "known_error": "These weren't themselves checked against measurements. In 356 oxide cells both constants were a median 2% above those of a method in VASP, whose static constant erred by about 25% against measured oxides. That one was 1.6 to 1.8 times too high for five of nine films with much La or Zr, and only 0.4 to 0.6 of the four highest measured constants, those of Nb₂O₅, SrTa₂O₆, LaLuO₃ and a bismuth borate.", "electronic_dielectric_constant": 2.38, "static_dielectric_constant": 4.66, "mean_born_charges_e": {"Ge": 3.33, "Nb": 4.23, "O": -1.67, "Si": 3.32}}, "run_times": ["r²SCAN+rVV10 relaxation, perturbation theory with a field and Allen–Feldman sums in our DFT code (104 atoms): 611 s on 16 vCPUs (AMD EPYC)."]}